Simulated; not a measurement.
{"film": "amorphous In–Ga–Zn oxide (In:Ga:Zn = 1:1:2)", "defect": "one added H", "method": "Plane-wave PAW DFT in VASP 6.6.1, with the potentials In_d, Ga_d_GW, Zn, O and H, at 450 eV, in a periodic amorphous cell of about 72 metal atoms, made self-consistent at the one k-point (¼, ¼, ¼). Each run begins with a rough one in PBEsol, which in a charged cell gives a BRMIX warning, as it starts from neutral atoms. Every run is a single point at a structure that r²SCAN relaxed in our DFT code, in a cell that a learned potential had quenched. A defect's structure is a minimum from a search about one site. It needn't be the lowest there, nor its charge the stable one. The cell has one defect for about 100 O, and a uniform background cancels any charge. Its O are matched to the perfect film's by the least movement, which also names any vacant site, and a distance from the defect is from the nearest of that site and its H. r²SCAN and LAK are meta-GGAs, and HSE06 is a screened hybrid. A shift is a core electron's binding energy, as XPS sees it, less its element's mean in the perfect cell. An initial-state shift has no hole, and is that of the depth of r²SCAN's 1s level, for the metals too. A shift with the hole comes from the cost in total energy of taking an electron from one atom's O 1s, In 3d, Ga 2p or Zn 2p shell and out of the cell, while the valence electrons relax, without spin, and the atoms and the other core electrons are held. That cost less the 1s level's depth is set against its mean over eight O, or two atoms of that metal, drawn at random from the perfect cell, and the difference is added to the initial-state shift. A defect's cell is aligned with the perfect one on the levels of the half of the atoms that lie furthest from the defect. The atoms described are any hydroxyl's O, the nearest metal to any H on metal and, where electrons are trapped, the nearby metal or pair of metals whose spheres gain most s electrons in r²SCAN. Beside an H, those must also match the metals that hold the electrons in our DFT code. If that leaves no O or no metal, the most changed one is added, which is that within 4 Å whose 1s level the defect moves most, up or down. In, Ga and Zn count as bonded to O within 2.65, 2.35 and 2.5 Å, and to H within 2.45, 2.2 and 2.25, and H to O within 1.3.", "film's_making": "The film is modelled by 8 cubic, periodic and stoichiometric cells of 162 atoms, with no surface and no hydrogen of their own. A learned potential cooled each from a melt, at 30 K/ps from 1,900 to 700 K, at no pressure. Most compositions were cooled more slowly, but those like this one then tend to crystallise. r²SCAN relaxed the cells to zero pressure, though a cube keeps a shear stress of about 1 GPa, and aged them: it put a vacancy (neutral, and +2) or a proton at each O, or a hydride beside each metal atom, relaxed, undid that and relaxed again, and kept any form that was over 0.04 eV lower with no O–O or metal–metal bond. A wider search can still find lower ones. A sputtered or ALD film isn't made so, and its structure may differ.", "known_errors": "An initial-state shift can have the wrong sign beside a defect: in our first 450 or so defects, r²SCAN's hole added 0.4 to 1.0 eV at a hydroxyl, and took 0.3 to 1.0 eV from a metal with trapped electrons, 0.2 ± 0.1 from a hydride's metal and 0.1 ± 0.2 from an O beside a vacancy. Beside a charged defect that was alone, with no free carriers, the shifts would be roughly 0.2 eV higher for each positive charge and lower for each negative one, which can be 100% of them, and that isn't added. The few drawn atoms leave the zero of the shifts with a hole unsure by about 0.04 eV, or 8% of a shift of 0.5 eV. In five defects' cells, a cutoff of 600 eV or four k-points moved r²SCAN's shifts by at most 0.01 eV, or 2% of their mean size. Between gases, such shifts were within about 5% of those of PySCF with all electrons, though each metal had only two or three gases. No larger cell was tried, and no second code has repeated a film.", "lab_check": "Against hydroxyls' measured O 1s shifts in eight crystalline hydroxides and oxyhydroxides, r²SCAN's were 14% (0.16 eV) off on average, mostly too small, which passes our bar of 25%. LAK's and HSE06's were 12% off. In amorphous InGaZnO₄, ZnGa₂O₄ and ZnAl₂O₄, seven separations of O 1s from a metal's line, less the same in that metal's own oxide, were 92% (0.23 eV) off in r²SCAN, which misses that bar, though the sources themselves scatter by 0.1 to 0.3 eV. The shifts of metal–metal bonds in GaSe and InSe had the right sign and were 33% too small, but are too few for a test. No shift at a vacancy or a hydride was checked.", "series": "XPS shifts: added H atoms in amorphous In–Ga–Zn oxide (In:Ga:Zn = 1:1:2)", "cell": {"name": "cell 5, site 118", "atoms_with_no_defect": "In18 Ga18 Zn36 O90", "side_Å": 12.83, "film's_density_g/cm³": 5.67}, "charge": "−1", "hydrogen_is": "H on metal", "atoms_within_4_Å_of_the_defect_or_described_below,_by_their_numbers_in_this_cell,_xyz_in_Å": "H 162: 0.00 0.00 0.00; Zn 70: 1.43 0.94 -0.30; In 0: -1.67 -0.38 0.98; O 117: -1.02 -0.91 -2.25; In 5: -0.30 -2.52 -1.08; O 97: 1.01 -2.66 0.58; O 80: 2.26 1.11 1.46; O 161: 0.85 2.86 0.01; O 129: -0.70 -1.20 2.70; O 118: -1.74 1.31 2.15; Zn 58: 0.70 -0.52 -2.94; O 132: -1.85 -2.42 0.30; O 94: 2.40 0.28 -1.90; O 123: -3.07 0.19 -0.57; Ga 34: 0.66 -2.35 2.36; O 141: 1.42 -2.23 -2.17; Ga 23: 1.48 2.75 1.77; Ga 20: -2.80 -0.45 -2.26", "about_this_form": ["This form came from a search for H on metal, which usually isn't the lowest at this charge: in r²SCAN a hydroxyl beside a metal–metal bond is often lower."], "atoms": [{"line": "O 1s of atom 117", "is": "the most changed O within 4 Å", "neighbours_(and_how_many_O_each_metal_has)": "Ga at 1.84 Å (4 O), Zn at 1.89 Å (4 O), In at 2.12 Å (5 O)", "from_the_defect_Å": 2.64, "in_the_perfect_film": "Ga at 1.86 Å (4 O), Zn at 1.92 Å (4 O), In at 2.13 Å (5 O)", "moved_from_there_Å": 0.39, "initial-state_shift_in_r²SCAN_eV": -0.48, "of_which_the_change_from_the_perfect_film_eV": -0.32, "shift_with_the_hole_eV": {"r²SCAN": -0.41, "LAK": -0.4, "HSE06": -0.42}}, {"line": "Zn 2p of atom 70", "is": "the nearest metal to an H on metal", "neighbours": "O at 1.96, 1.98 and 2.03 Å; H at 1.73 Å; nearest metal Ga at 2.75 Å", "from_the_defect_Å": 1.73, "in_the_perfect_film": "O at 1.92, 1.95, 2.01 and 2.15 Å; nearest metal Ga at 2.74 Å", "moved_from_there_Å": 1.23, "initial-state_shift_in_r²SCAN_eV": 0.23, "of_which_the_change_from_the_perfect_film_eV": 0.09, "shift_with_the_hole_eV": {"r²SCAN": -0.05, "LAK": -0.12, "HSE06": -0.06}}], "other_atoms_within_4_Å": {"columns": "the atom (and its neighbours), its distance from the defect in Å, its initial-state shift in r²SCAN, and the change in that from the perfect film, in eV", "rows": ["In 0 (5 O and 1 H, was 5 O) 1.97 -0.30 -0.25", "In 5 (5 O) 2.75 -0.38 -0.09", "O 97 (InGaZn) 2.91 -0.23 -0.06", "O 80 (GaZn2) 2.91 -0.66 -0.15", "O 161 (InGaZn) 2.98 -0.33 -0.08", "O 129 (InGaZn) 3.04 -0.50 -0.17", "O 118 (InGaZn) 3.06 -0.72 -0.14", "Zn 58 (4 O) 3.06 -0.02 0.02", "O 132 (In2Ga) 3.06 -0.18 -0.24", "O 94 (GaZn3) 3.07 0.19 -0.20", "O 123 (InGaZn) 3.13 -0.41 -0.13", "Ga 34 (4 O) 3.39 -0.40 -0.01", "O 141 (In2Zn) 3.42 -0.43 0.00", "Ga 23 (4 O) 3.59 -0.39 -0.10", "Ga 20 (4 O) 3.63 -0.18 -0.12"]}, "initial-state_shifts_in_r²SCAN_of_the_cell's_90_O": {"mean_change_from_the_perfect_film_of_the_10_within_4_Å_eV": -0.15, "greatest_eV": {"here": 0.76, "at_the_same_sites_in_the_perfect_film": 0.72}, "number_over_+0.8_eV": {"here": 0, "at_the_same_sites_in_the_perfect_film": 0}}, "rough_addition_to_the_shifts_beside_the_defect_if_it_were_alone,_with_no_background_or_free_carriers,_as_a_point_charge_in_the_film's_calculated_static_permittivity_eV": -0.23, "mean_seconds_for_one_hole_on_16_vCPUs,_with_the_last_two_starting_from_r²SCAN's_orbitals": {"the start in PBEsol": 272, "r²SCAN": 536, "LAK": 590, "HSE06": 2778}, "run_times": ["r²SCAN ground state, with core levels and field gradients, in VASP, 2 runs (162 to 163 atoms): 559 to 683 s each on 16 vCPUs (AMD EPYC, Intel Xeon).", "single points with a core hole in r²SCAN, then LAK, then HSE06, in VASP, 2 runs (163 atoms): 3,706 to 4,653 s each on 16 vCPUs (Intel Xeon).", "LAK ground state, with core levels and field gradients, in VASP (163 atoms): 721 s on 16 vCPUs (Intel Xeon).", "HSE06 ground state, with core levels and field gradients, in VASP (163 atoms): 4,332 s on 16 vCPUs (AMD EPYC)."]}